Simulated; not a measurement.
{"formula": "VFeNi2", "space_group": "P4/mmm", "property": "magnetic moments under pressure", "method": {"name": "r²SCAN, from cells of slightly less and more volume with the shape and atoms relaxed, at 0 K", "program": "dft", "known_error": "In our tests of r²SCAN on three strongly magnetic metals, the net moment's fall with pressure was within 12% of the measured one in two of them, but three times too small in YFe₂, and in 29 crystals whose d ln m/d ln V was 1 or more, another meta-GGA found no magnetic order in half, and typically differed by a factor of two in the rest."}, "notes": ["The remaining notes are on the crystal's structure and ground state.", "r²SCAN puts the magnetic metals Cr, Fe and Co too low in energy beside many of their compounds, so one that has been made can seem unstable, most of all where that element is among its competing phases.", "r²SCAN can give a metal moments that are too large, or that the real one lacks, and can choose the wrong order."], "structure": {"cell": {"a": 3.521, "c": 3.659}, "sites": [["V", "1a", 0, 0, 0], ["Fe", "1c", 0.5, 0.5, 0], ["Ni", "2e", 0, 0.5, 0.5]], "relaxed_in": "r²SCAN", "starting_structure": "a calculated one from the Alexandria database"}, "values": {"log_moment_slope_with_log_volume": 1.77, "hydrostatic_bulk_modulus_GPa": 184}, "ground_state": {"method": "r²SCAN", "program": "dft", "energy_above_hull_meV_per_atom": 38, "magnetic_order": "ferrimagnetic"}, "notes_on_the_results": {"notes": ["With 2% less and more volume (steps of 0.02 in ln V), and the shape and atoms relaxed, in the same magnetic order, the pressure changes by +3.85 and −3.50 GPa, which is a bulk modulus of 184 GPa. Each 1% of volume changes a by 0.35% and c by 0.29%.", "The integral of the spin density's size, which is 1.26 μB per atom, changes by −3.53% when squeezed and by +3.56% when stretched, so d ln m/d ln V is 1.77. The net moment changes by +0.001 and 0.000 μB per formula unit."]}, "run_times": {"this_property": ["r²SCAN relaxation in a fixed cell, 5 runs (4 atoms, 4,608 k-points, spin-polarised, 1 step): 11 to 15 s each on 16 vCPUs (AMD EPYC), summing to 64 s."]}}